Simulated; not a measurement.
{"formula": "Eu2FeVO6", "space_group": "P2_1/c", "property": "orbital make-up of the electronic states", "method": {"name": "r²SCAN+U (U = 2.5 eV on Fe and 1 eV on V), with Löwdin's projections of the states", "program": "our DFT code", "known_error": "In our tests on eleven compounds of Cr to Ni, VASP's U, which acts on other orbitals than our DFT code's, gave the d states 1 to 9 points more of the valence edge, in one made the lowest empty state another band's, and moved the d states' centre up by up to 0.4 eV and the anion's p down by up to 0.6 in the five where those were compared, while another choice of orbitals often changes a share by 10 to 60% of itself."}, "notes": ["Our DFT code projects the states on free atoms' orbitals, made orthogonal by Löwdin's method, and our own script averages over energy, so counts and shares are approximate.", "A shell's centre is the mean energy of the middle 80% of its filled states, over all its element's atoms, and its marks are the means around their 10% and 90% points. Its count includes its share of the bonds, so a formally empty shell has one too.", "What a shell has below the lowest energy that is counted, as in the 2s bands of N, O and F, is left out, so its count can be short.", "Energies are from the Fermi level, and states are counted down to −12 eV. A shell may have gaps between its marks, so its centre is a mean and needn't be a level. Weight in a distant band can pull a mark far out, and the centre too.", "The U lowers the filled states of the shell that it acts on and raises the empty ones, so these figures depend on its size.", "Densities of states are of both spins, and are converged to about 5%, except beside narrow peaks and in dips. Those at the Fermi level are averaged over about 0.1 eV, so beside a steep edge they take in its tail.", "The rest of the states lies in shells that aren't named, such as most elements' outer s, or in no orbital, as between the atoms. Most metals' empty p shells aren't projected on, so their neighbours' counts and shares take in part of that weight.", "The d shell of Eu is wide enough to take in part of the neighbours' states, so its weight in the filled states and at the Fermi level can be too high.", "These states are calculated without spin–orbit coupling, which would split Eu 4f.", "The remaining notes are on the crystal's structure and ground state.", "r²SCAN can make the volume of a compound of divalent Eu 5% too small. It also binds trivalent Eu too weakly, by about 0.6 eV for each Eu atom beyond its usual error, in our test against measurement.", "r²SCAN+U can choose the wrong magnetic order, or give one to a crystal that really has none."], "caution": "The crystal's structure or ground state is in some doubt; see the notes after the results.", "structure": {"cell": {"a": 5.459, "b": 5.535, "c": 9.41, "beta": 125.67}, "sites": [["Eu", "4e", 0.2579, 0.0387, 0.7497], ["Fe", "2a", 0, 0, 0], ["V", "2d", 0.5, 0, 0.5], ["O", "4e", 0.1882, 0.0162, 0.2596], ["O", "4e", 0.2515, 0.7066, 0.0383], ["O", "4e", 0.3316, 0.2133, 0.0379]], "relaxed_in": "r²SCAN+U (U = 2.5 eV on Fe and 1 eV on V)", "starting_structure": "a guess, made by putting other elements into another crystal's structure, and relaxing or resizing it with learned potentials"}, "values": {"filled_shells": {"Eu 5d": {"electrons_per_atom": 1.0, "centre_eV": -4.7, "lower_mark_eV": -6.6, "upper_mark_eV": -2.8}, "Eu 4f": {"electrons_per_atom": 6.5, "centre_eV": -0.75, "lower_mark_eV": -1.3, "upper_mark_eV": -0.3}, "Fe 3d": {"electrons_per_atom": 5.7, "centre_eV": -7.06, "lower_mark_eV": -8.3, "upper_mark_eV": -3.1}, "V 3d": {"electrons_per_atom": 2.9, "centre_eV": -4.21, "lower_mark_eV": -6.5, "upper_mark_eV": -0.7}, "O 2p": {"electrons_per_atom": 4.9, "centre_eV": -4.24, "lower_mark_eV": -6.4, "upper_mark_eV": -2.5}}, "states_at_the_fermi_level_per_eV_per_atom": 0.97, "mean_states_per_eV_per_atom_in_ranges_from_the_fermi_level": {"−1.5 to 0 eV": 0.94, "−0.3 to 0 eV": 0.35, "0 to 0.3 eV": 0.43, "0 to 1.5 eV": 0.44}, "shares_at_the_fermi_level_percent": {"Eu 4f": 85, "O 2p": 6, "V 3d": 5, "Fe 3d": 2, "Eu 5d": 1, "the rest": 1}, "states_at_the_fermi_level_per_eV_per_atom_of_its_element": {"Eu 5d": 0.033, "Eu 4f": 4.09, "Fe 3d": 0.23, "V 3d": 0.52, "O 2p": 0.096}}, "ground_state": {"method": "r²SCAN+U", "program": "our DFT code", "energy_above_hull_meV_per_atom": 0, "magnetic_order": "ferrimagnetic"}, "notes_on_the_results": {"notes": ["Within 1.5 eV of the Fermi level the density of states, per eV and atom and averaged over about 0.1 eV, is highest (2.44) at −0.55 eV. It stays above half of that from −0.68 to −0.43 eV. Within 1.5 eV of the Fermi level it is lowest (0.010) at −1.45 eV.", "The remaining notes are on the crystal's structure and ground state.", "One compound that might be among its lowest competing phases, EuFe₅O₇ (structure by analogy, space group Cmcm, with 26 atoms in its primitive cell), went uncalculated, so the energy above the hull may be too low.", "The lowest calculated mixture of competing phases rests on the fitted energy of Fe, with which that metal's compounds are usually off by 0.1 eV for each of its atoms, and seldom by over 0.3. Alloys and other metal-rich compounds of Fe are left out in r²SCAN+U, and one of them might lower the mixture.", "Its Eu has a moment of about 6 μB, which marks it as trivalent, or nearly so. The real trivalent ion has no moment in its ground state, since its orbital moment, which is left out here, cancels its spin. r²SCAN+U also puts its one empty majority-spin 4f level at or just above the Fermi level, which closes any real gap or makes it far too narrow.", "The electrons with a U may settle in several states, and this is the lowest that a search found in this cell.", "r²SCAN puts europium's filled 4f states too high, which often closes a gap, and then makes its magnetic order unreliable. In that functional the crystal's electrons nearly fill whole bands, so the real one may well be a semiconductor."]}, "run_times": {"this_property": ["Our DFT code, r²SCAN+U single point with density of states (20 atoms, 245 k-points, 1,296-point k-mesh for the density of states, spin-polarised): 17 min on 16 vCPUs (Intel Xeon)."]}}